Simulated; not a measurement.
{"formula": "TiVP", "space_group": "Pnma", "property": "electric field gradients and quadrupole couplings", "method": {"name": "r²SCAN", "program": "dft", "known_error": "In our tests on 74 crystals, 83 quadrupole couplings of various elements lay typically 10% from the measured ones, and within 25% four times in five, though small ones can be far off."}, "notes": ["The gradients are for atoms at rest. Vzz is the tensor's principal value of largest size. A coupling is the size of eQVzz/h, for the isotope's tabulated quadrupole moment Q (Stone, IAEA, INDC(NDS)-0833, 2021)."], "caution": "Some of these results are doubtful; see the notes after them.", "values": {"sites": {"Ti": {"Vzz_1e21_V_per_m2": -1.14, "asymmetry": 0.82, "isotope": "49Ti", "quadrupole_coupling_size_MHz": 6.83, "highest_NQR_line_MHz": 1.36}, "V": {"Vzz_1e21_V_per_m2": -2.96, "asymmetry": 0.01, "Vzz_axis": "at 82° to its shortest bond (to P)", "isotope": "51V", "quadrupole_coupling_size_MHz": 3.72, "highest_NQR_line_MHz": 0.797}, "P": {"Vzz_1e21_V_per_m2": 1.77, "asymmetry": 0.16}}}, "structure": {"cell": {"a": 6.332, "b": 3.34, "c": 7.632}, "sites": [["Ti", "4c", 0.0439, 0.25, 0.1677], ["V", "4c", 0.1329, 0.25, 0.5591], ["P", "4c", 0.2534, 0.25, 0.8601]], "relaxed_in": "r²SCAN", "starting_structure": "a calculated one from the Materials Project"}, "ground_state": {"method": "r²SCAN", "program": "dft", "energy_above_hull_meV_per_atom": 0, "magnetic_order": "none"}, "notes_on_the_results": {"notes": ["Among the atoms of V, Vzz lies along 2 different directions.", "By Löwdin's projections, V's d orbitals hold 4.13 electrons, and dxy + dx²−y² − (dxz + dyz)/2 − dz² is −0.12, with z along the axis of Vzz. These counts move charge from anions to cations, so they compare only between sites with like neighbours, and to about 0.03 electron. A positive imbalance makes Vzz more positive, but uneven p orbitals, which aren't counted, often outweigh it.", "At Ti and P, a coarser mesh of k-points may change the gradient by up to a quarter, or by 0.04 × 10²¹ V/m² where it is small.", "Where the asymmetry is near 1, Vzz's sign and axis say little."]}, "run_times": {"this_property": ["r²SCAN single point with electric field gradients (12 atoms, 1,092 k-points): 15 s on 16 vCPUs (AMD EPYC).", "r²SCAN single point with electric field gradients (12 atoms, 540 k-points): 22 s on 4 vCPUs (AMD EPYC).", "r²SCAN single point (12 atoms, 540 k-points): 38 s on 4 vCPUs (AMD EPYC).", "Together these used 8.0 vCPU-minutes."]}}